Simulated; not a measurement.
{"formula": "C10H11FINO2", "space_group": "P-1", "property": "band gap under pressure", "method": {"name": "r²SCAN+rVV10, from cells of slightly less and more volume with the shape and atoms relaxed, at 0 K", "program": "dft", "known_error": "In our tests of r²SCAN on nine mostly stiff crystals without moments, the gap's dE/d ln V was on average 1.0 eV from the measured one and its dE/dP 7 meV per GPa, though a soft crystal's error per GPa can be many times that."}, "notes": ["Its molecules, chains or layers are only weakly bound to one another, so the modulus, and any slope per GPa, is rough.", "The slopes leave out spin–orbit coupling, which can change them.", "The remaining notes are on the crystal's structure and ground state.", "In a crystal of molecules, the gap in r²SCAN+rVV10 was typically 35 to 45% narrower than by G₀W₀ in our tests."], "values": {"gap_slope_with_pressure_meV_per_GPa": -112, "gap_slope_with_log_volume_eV": 1.25, "least_direct_gap_slope_with_log_volume_eV": 1.42, "hydrostatic_bulk_modulus_GPa": 11.2}, "structure": {"cell": {"a": 7.567, "b": 7.8, "c": 10.576, "alpha": 102.67, "beta": 92.49, "gamma": 119.12}, "sites": [["C", "2i", 0.0407, 0.3149, 0.3886], ["C", "2i", 0.0692, 0.1721, 0.6966], ["C", "2i", 0.0727, 0.6, 0.7962], ["C", "2i", 0.116, 0.6969, 0.6962], ["C", "2i", 0.13, 0.5093, 0.188], ["C", "2i", 0.1478, 0.1381, 0.9054], ["C", "2i", 0.1601, 0.2604, 0.5864], ["C", "2i", 0.2421, 0.4217, 0.3647], ["C", "2i", 0.2879, 0.5195, 0.2658], ["C", "2i", 0.3353, 0.1902, 0.9971], ["H", "2i", 0.0422, 0.9736, 0.8692], ["H", "2i", 0.0636, 0.2094, 0.9502], ["H", "2i", 0.1354, 0.811, 0.4798], ["H", "2i", 0.1934, 0.6092, 0.8613], ["H", "2i", 0.2493, 0.1913, 0.5464], ["H", "2i", 0.2691, 0.4248, 0.6289], ["H", "2i", 0.2894, 0.1334, 0.0828], ["H", "2i", 0.3651, 0.4271, 0.4246], ["H", "2i", 0.4182, 0.1207, 0.9483], ["H", "2i", 0.4397, 0.3551, 0.0324], ["H", "2i", 0.444, 0.6042, 0.2491], ["O", "2i", 0.113, 0.9207, 0.3005], ["O", "2i", 0.2164, 0.2141, 0.7922], ["N", "2i", 0.0022, 0.7809, 0.5126], ["I", "2i", 0.4249, 0.8678, 0.6765], ["F", "2i", 0.1754, 0.6087, 0.0936]], "relaxed_in": "r²SCAN+rVV10", "starting_structure": "a measured one from the Crystallography Open Database"}, "ground_state": {"method": "r²SCAN+rVV10", "program": "dft", "energy_above_hull_meV_per_atom": 256, "band_gap_eV": 2.98, "band_gap_with_spin_orbit_eV": 2.98, "magnetic_order": "none"}, "notes_on_the_results": {"notes": ["With 2% less and more volume (steps of 0.02 in ln V), and the shape and atoms relaxed, the pressure changes by +0.25 and −0.20 GPa, which is a bulk modulus of 11.2 GPa. Each 1% of volume changes a by 0.22%, b by 0.40% and c by 0.26%, and the angles too.", "The r²SCAN+rVV10 gap changes by −26 meV when squeezed and by +24 meV when stretched, so dE/d ln V is 1.25 eV and dE/dP is −111.5 meV per GPa.", "The least direct gap changes by −30 meV when squeezed and by +27 meV when stretched, so its dE/d ln V is 1.42 eV and its dE/dP is −126.7 meV per GPa.", "The remaining notes are on the crystal's structure and ground state.", "Its volume ends 6% smaller than in the measured structure from which it began. The calculation leaves out thermal and zero-point expansion."]}, "run_times": {"this_property": ["r²SCAN+rVV10 relaxation in a fixed cell, 11 runs (52 atoms, 80 k-points): from 34 s (1 step) to 2.0 min (10 steps) on 16 vCPUs (Intel Xeon), summing to 17 min.", "r²SCAN+rVV10 single point with band energies, 3 runs (52 atoms, 18 k-points, bands at 54 k-points): 13 to 40 s each on 16 vCPUs (Intel Xeon), summing to 82 s.", "Together these used 4.9 vCPU-hours."]}}